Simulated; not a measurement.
{"formula": "Hf12InAl3", "space_group": "P4/mmm", "property": "relaxed structure and formation energy", "method": {"name": "r²SCAN", "program": "dft", "known_error": "On alloys and other crystals with few anions or none in our tests, it missed measured formation enthalpies by 0.05 eV per atom and volumes by 1.5% on average. Its competing phases and elements may have used any of our builds. Put on one zero, their energies agreed within 0.13 meV per atom in nine of ten, but about one magnetic run in fifty ended in another state."}, "notes": ["A learned potential took the relaxation's first steps, and DFT finished it. No distortion of lower symmetry was looked for, except any that an order of spins or orbitals brings, so the crystal may be unstable against one.", "The values with spin–orbit coupling rest on a further run, with no atom moved. All the others leave it out.", "The hull is built from a list of measured and predicted phases of these elements, in the same method. Most of those were relaxed by a learned potential and then loosely by DFT, which in a few left the potential's cell as it was.", "In our tests the cohesive energies of 22 transition metals missed by 0.4 eV per atom on average, and a compound carries its elements' errors in proportion.", "The states at the Fermi level are averaged over about 0.1 eV.", "A label such as Hf1 counts that element's sites, in the structure's order.", "The formation energy is relative to hcp Hf, tetragonal In and fcc Al.", "Our list of phases has no other structure of this formula, so none was compared."], "values": {"formation_energy_eV_per_atom": -0.229, "energy_above_hull_meV_per_atom": 12, "cohesive_energy_eV_per_atom": 5.82, "band_gap_eV": 0.0, "states_at_fermi_level_per_eV_per_atom": 0.76, "unenhanced_sommerfeld_coefficient_mJ_per_K2_per_mol_of_atoms": 1.8, "density_g_per_cm3": 11.85, "volume_Å3_per_atom": 20.48, "magnetic_order": "none", "formation_energy_with_spin_orbit_eV_per_atom": -0.226, "band_gap_with_spin_orbit_eV": 0.0, "states_at_fermi_level_with_spin_orbit_per_eV_per_atom": 0.8, "dimensions_of_bonding": 3, "is_polar": false, "nearest_neighbours_Å": {"Hf–Al": 3.04, "Hf–Hf": 3.05, "Hf–In": 3.07}, "neighbours": {"Hf1": "4 In at 3.07 Å and 8 Hf at 3.13 Å [cuboctahedron]", "Hf2, Hf3 and Hf5": "8 Hf at 3.05 to 3.07 Å and 4 Al at 3.06 to 3.07 Å [cuboctahedron]", "Hf4": "2 Al at 3.04 Å, 8 Hf (2 at 3.05, 4 at 3.07 and 2 at 3.13 Å) and 2 In at 3.13 Å [cuboctahedron]", "In": "12 Hf (4 at 3.07 and 8 at 3.13 Å) [cuboctahedron]", "Al1 and Al2": "12 Hf at 3.04 to 3.07 Å [cuboctahedron]"}, "lowest_mixture_of_other_formulas": [{"formula": "Hf4Al3", "space_group": "P6/mmm", "share_of_atoms": 0.438, "formation_energy_eV_per_atom": -0.446, "structure_is_from": "the Materials Project"}, {"formula": "Hf", "share_of_atoms": 0.312}, {"formula": "Hf3In", "space_group": "I4/mmm", "share_of_atoms": 0.25, "formation_energy_eV_per_atom": -0.185, "structure_is_by_analogy": true}], "energy_above_that_mixture_meV_per_atom": 12}, "structure": {"cell": {"a": 4.345, "c": 17.361}, "sites": [["Hf", "1a", 0, 0, 0], ["Hf", "1b", 0, 0, 0.5], ["Hf", "2g", 0, 0, 0.2525], ["Hf", "4i", 0, 0.5, 0.1296], ["Hf", "4i", 0, 0.5, 0.3762], ["In", "1c", 0.5, 0.5, 0], ["Al", "1d", 0.5, 0.5, 0.5], ["Al", "2h", 0.5, 0.5, 0.2521]], "relaxed_in": "r²SCAN", "before_relaxation": {"source": "a calculated one from the Alexandria database", "space_group": "P4/mmm", "cell": {"a": 4.361, "c": 17.404}, "sites": [["Hf", "1a", 0, 0, 0], ["Hf", "1b", 0, 0, 0.5], ["Hf", "2g", 0, 0, 0.2526], ["Hf", "4i", 0, 0.5, 0.1298], ["Hf", "4i", 0, 0.5, 0.3763], ["In", "1c", 0.5, 0.5, 0], ["Al", "1d", 0.5, 0.5, 0.5], ["Al", "2h", 0.5, 0.5, 0.2522]]}}, "notes_on_the_results": {"notes": ["No lower state came from starting with parallel or opposed spins."]}, "run_times": {"relaxation_and_ground_state": ["The learned potential PET-MAD, first guess at the structure, which DFT may not use (16 atoms): 10 s on 4 vCPUs (AMD EPYC).", "r²SCAN single point, 14 runs (16 atoms): from 9 s (98 k-points, light settings) to 53 s (98 k-points, spin-polarised, light settings) on 4 vCPUs (AMD EPYC), summing to 5.6 min.", "r²SCAN single point (16 atoms, 676 k-points): 34 s on 16 vCPUs (Intel Xeon).", "r²SCAN relaxation (16 atoms, 144 k-points, 4 steps): 13 s on 16 vCPUs (AMD EPYC).", "r²SCAN single point with band energies (16 atoms, 243 k-points, bands at 100 k-points): 27 s on 16 vCPUs (Intel Xeon).", "r²SCAN single point with density of states (16 atoms, 98 k-points, 784-point k-mesh for the density of states): 45 s on 16 vCPUs (Intel Xeon).", "r²SCAN+SOC single point with density of states (16 atoms, 98 k-points, 784-point k-mesh for the density of states): 59 s on 16 vCPUs (Intel Xeon).", "Together these used 71 vCPU-minutes."]}}